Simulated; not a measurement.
{"formula": "NaLiSO4", "space_group": "P31c", "property": "Bader charges", "method": {"name": "r²SCAN, with Bader's analysis of the density", "program": "our DFT code", "known_error": "In our tests on over 100 crystals, our DFT code's and VASP's mean charges of an element differed by 0.01 e in the median, and by about 0.3 e at most, in perchlorates, where our DFT code's match a calculation with all the electrons."}, "notes": ["A Bader charge is not an oxidation state: in a salt it's usually smaller, and in an alloy it also counts how the atoms share the space.", "Our own script averages the atoms' charges, and gives any maximum of the density on a bond between two like atoms of a non-metal or metalloid to those atoms.", "The remaining notes are on the crystal's structure and ground state.", "The gap in r²SCAN is typically 20 to 30% too narrow, by our tests."], "values": {"mean_charges_e": {"Na": 0.91, "Li": 0.91, "S": 4.09, "O": -1.48}, "mean_basin_volumes_Å3": {"Na": 8.6, "Li": 3.2, "S": 3.4, "O": 16.7}}, "structure": {"cell": {"a": 7.597, "c": 9.835}, "sites": [["Na", "6c", 0.0263, 0.4813, 0], ["Li", "6c", 0.037, 0.791, 0.2287], ["S", "2a", 0, 0, 0.4885], ["S", "2b", "1/3", "2/3", 0.2947], ["S", "2b", "1/3", "2/3", 0.7261], ["O", "2a", 0, 0, 0.3351], ["O", "2b", "1/3", "2/3", 0.1448], ["O", "2b", "1/3", "2/3", 0.8762], ["O", "6c", 0.0983, 0.2119, 0.0383], ["O", "6c", 0.1593, 0.6831, 0.6748], ["O", "6c", 0.2293, 0.7742, 0.347]], "relaxed_in": "r²SCAN", "starting_structure": "a measured one from the Crystallography Open Database"}, "ground_state": {"method": "r²SCAN", "program": "our DFT code", "energy_above_hull_meV_per_atom": 0, "magnetic_order": "none"}, "run_times": {"this_property": ["Our DFT code, r²SCAN single point with Bader charges (42 atoms, 81 k-points): 36 s on 16 vCPUs (AMD EPYC)."]}}